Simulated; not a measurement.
{"formula": "LaPtSi", "space_group": "P-6m2", "property": "optical response and colour of a metal", "method": {"name": "r²SCAN", "program": "dft", "known_error": "In our tests on 21 metals, its reflectance near 633 nm missed the measured one by 4 percentage points in the median, but by 19 to 28 in copper, TiN and AuAl₂, and in an earlier test by 38 in VN."}, "notes": ["The spectrum is that of independent particles, without local fields or spin–orbit coupling. The free electrons' damping isn't calculated, but taken as 0.1 eV. The transitions between bands are smeared by 0.1 eV, and their lifetimes, which would smooth peaks and dips, are left out.", "A reflectance is a flat surface's at normal incidence, and the colour is that of its mirror reflection in daylight. They and ε are means over polarisations. The film is free-standing and has that mean ε, and the sunlight is AM1.5G. The sphere is far smaller than the wavelength, and a value for a range is a mean over photon energy.", "r²SCAN misplaces the f levels of La, so the transitions from or to them are unreliable.", "The lowest plasmon is taken as the first energy at which ε₁ rises through zero with an ε₂ under 2, or under 5 if that zero is sharp. The strongest peak of energy loss can lie far higher. Over 8 eV ε₁ often grazes zero, so the plasmon can be many eV wide, and another zero could have counted. Its energy hasn't been tested against measurement."], "caution": "The crystal's structure or ground state is in some doubt; see the notes after the results.", "structure": {"cell": {"a": 4.206, "c": 4.397}, "sites": [["La", "1a", 0, 0, 0], ["Pt", "1d", "1/3", "2/3", 0.5], ["Si", "1f", "2/3", "1/3", 0.5]], "relaxed_in": "r²SCAN", "starting_structure": "a calculated one from the Alexandria database"}, "values": {"unscreened_plasma_energy_of_free_electrons_eV": 4.39, "least_unscreened_plasma_energy_over_polarisations_eV": 2.23, "polarisation_of_plasmon_and_onset": "across c", "lowest_plasmon_eV": 13.72, "interband_onset_eV": null, "reflectance_percent": {"450 nm": 34, "550 nm": 49, "633 nm": 59, "650 nm": 58}, "permittivity_at_633_nm": {"ε1": -6.4, "ε2": 15}, "interband_ε2": {"0.5 eV": 6.5, "0.75 eV": 38, "1 eV": 59, "1.25 eV": 21, "1.5 eV": 16, "2 eV": 14, "3 eV": 6.9, "5 eV": 8.2}, "plasmonic_quality_−ε1/ε2_at_633_nm": 0.42, "colour_CIELAB": {"L*": 77, "a*": 4, "b*": 19, "C*": 19}, "sunlight_absorbed_by_an_opaque_piece_percent": 43, "daylight_through_a_10_nm_film_percent": 46, "width_of_hyperbolic_range_eV": 0.12, "absorption_of_a_small_sphere_in_water_um2_per_um3": {"400 to 700 nm": 24, "700 to 1350 nm": 5.3}, "mean_interband_ε2_from_800_to_2500_nm": 32}, "ground_state": {"method": "r²SCAN", "program": "dft", "energy_above_hull_meV_per_atom": 33, "magnetic_order": "none"}, "notes_on_the_results": {"notes": ["The free electrons' plasma energy is 4.39 eV (5.1 across c and 2.2 along c). The plasmon is given for light polarised across c, where the crystal conducts best. That polarisation's ε₁ first rises through zero at 0.64 eV, but with an ε₂ of 31 that is too damped to count as a plasmon. The lowest zero that is sharp, or has little loss, is the plasmon at 13.72 eV. By axis, the lowest plasmons are: none under 8 eV (a zero at 0.64 eV is too damped) across c and 2.20 eV (a zero at 0.37 eV is too damped) along c.", "Up to 8 eV, the mean ε₂ of the transitions between bands has local peaks of 61 at 1.0 eV and 10 at 3.4 eV. For light polarised across c, the ε₂ of the transitions between bands is already over 1 at 0.3 eV, the lowest energy that is looked at, so no onset is given. A clear window, in which it stays under 1 just above the plasmon, is looked for only where the plasmon lies under 5 eV.", "At 633 nm, depending on the polarisation, it reflects 61% across c and 54% along c, a contrast of 7 points.", "Between 0.5 and 5 eV, a small sphere of it in water absorbs with its most prominent peak at 3.88 eV, where its cross-section for each volume is 40 μm² per μm³ and ε is 0.89 + 5.8i for the polarisation that absorbs most. The sphere's plasmon needs ε₁ near −3.5 and a small ε₂.", "From 0.43 eV to 0.55 eV the crystal is hyperbolic: ε₁ is negative for one polarisation and positive for another, and in both larger in size than ε₂. The loss matters least at 0.49 eV, where ε is −53 + 28i across c and 20 + 10i along c. Its lower end is set by the positive ε₁, and just beyond it ε is 8.7 + 9.4i along c. Its upper end is set by the negative ε₁, and just beyond it ε is −23 + 26i across c.", "The remaining notes are on the crystal's structure and ground state.", "The crystal lies 33 meV per atom above another structure of this formula, one from the Materials Project in space group I4_1md."]}, "run_times": {"this_property": ["r²SCAN single point with independent-particle optics (3 atoms, 10×10×10 k-mesh, 54 bands, k·p interpolation between the k-points): 38 s on 4 vCPUs (Intel Xeon)."]}}